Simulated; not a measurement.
{"formula": "ZnSc2S4", "space_group": "Fd-3m", "property": "relaxed structure and ground state", "method": {"name": "r²SCAN+rVV10", "program": "dft", "in_general": "The crystal is relaxed with density functional theory in a plane-wave PAW code, using r²SCAN+rVV10, with spin. That is r²SCAN, a meta-GGA functional, with the nonlocal rVV10 term for dispersion forces. DFT starts from a learned potential's guess (PET-MAD or PET-OMat) where that lies near the starting structure, and from the starting structure too where the guess goes far. A few collinear magnetic orders are tried wherever a moment survives, and the relaxation keeps the starting symmetry unless such an order lowers it. All this is at 0 K, for perfectly ordered crystals, without zero-point energy, spin–orbit coupling or a Hubbard U."}, "structure": {"origin_choice": 2, "cell": {"a": 10.456}, "sites": [["Zn", "8a", 0.125, 0.125, 0.125], ["Sc", "16d", 0.5, 0.5, 0.5], ["S", "32e", 0.2543, 0.2543, 0.2543]], "relaxed_in": "r²SCAN+rVV10", "starting_structure": "a calculated one from the Materials Project", "before_relaxation": {"space_group": "Fd-3m", "origin_choice": 2, "cell": {"a": 10.5}, "sites": [["Zn", "8a", 0.125, 0.125, 0.125], ["Sc", "16d", 0.5, 0.5, 0.5], ["S", "32e", 0.2544, 0.2544, 0.2544]]}}, "values": {"volume_Å3_per_atom": 20.41, "density_g_per_cm3": 3.29, "formation_energy_eV_per_atom": -1.858, "cohesive_energy_eV_per_atom": 5.06, "band_gap_eV": 0.89, "least_direct_gap_eV": 0.89, "magnetic_order": "none"}, "notes_on_the_results": {"notes": ["Relaxed ZnSc₂S₄: space group Fd-3m, 14 atoms in the primitive cell, 20.41 Å³ per atom, 3.29 g/cm³", "Neighbours: Zn has 4 S at 2.34 Å [ZnS₄ tetrahedron]. Sc has 6 S at 2.57 Å [ScS₆ octahedron]. S has 1 Zn at 2.34 Å and 3 Sc at 2.57 Å. The shortest Sc–Sc distance is 3.70 Å.", "Formation energy: −1.858 eV per atom, from hcp Zn (space group P6_3/mmc), hcp Sc (space group P6_3/mmc, ferromagnetic in r²SCAN+rVV10, unlike the real metal; the moments lower it by about 40 meV per atom) and orthorhombic S₈ (space group Fddd).", "Magnetism: no moments survive from a start with parallel spins.", "Band gap (r²SCAN+rVV10): 0.89 eV, direct, at Γ."]}, "run_times": {"this_calculation": ["r²SCAN+rVV10 single point, 3 runs (14 atoms): from 5 s (3×3×3 k-mesh, spin-polarised) to 10 s (5×5×5 k-mesh) on 4 vCPUs, summing to 20 s.", "r²SCAN+rVV10 relaxation (14 atoms, 4×4×4 k-mesh, 5 steps): 9 s on 4 vCPUs (AMD EPYC 9R45).", "r²SCAN+rVV10 single point with band energies, 2 runs (14 atoms, 5×5×5 k-mesh): 5 s (bands at 2 k-points) and 17 s (bands at 32 k-points) on 4 vCPUs.", "Together these used 3.4 vCPU-minutes."]}}